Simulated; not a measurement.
{"formula": "CrVMo2O6", "space_group": "R3", "property": "surface energy and band edges", "of": {"face": "(1 0 -1 1)", "terminations": ["O, with Cr at 0.46 Å, O at 0.96 Å and Mo at 1.29 Å beneath it as cut", "O, with Mo at 0.36 Å, O at 0.66 Å and V at 1.19 Å beneath it as cut"]}, "method": {"name": "r²SCAN+U (U = 1 eV on Cr, 1 eV on V and 2.7 eV on Mo) on a slab", "program": "our DFT code"}, "notes": ["The cut breaks 11.7 Mo–O (2.11 to 2.13 Å), 7.8 Cr–O (1.98 to 2.07 Å) and 3.9 V–O (2.12 Å) bonds per nm², for the two new faces together.", "The slab's two sides differ, so its energy and stress are their means, and any pair of numbers is in the order of the terminations.", "With a U, the d or f electrons at a face may have several states, and no other was sought.", "The slab is bare and stoichiometric. A learned potential (PET-OMat) chose its cut.", "The remaining notes are on the crystal's structure and ground state.", "In r²SCAN+U, our DFT code puts Mo₂O₃, of which our lists have no measured sample, 0.2 eV per Mo below a mixture of Mo and MoO₂, with the metal at its fitted energy. VASP, whose U acts on other orbitals, puts it 0.1 eV above. So the energy of a reaction in which trivalent Mo changes its valence is unsure by a few tenths of an eV per Mo, which can bear on the energy above the hull.", "The gap in r²SCAN+U may be too narrow, but a U on Mo or W can also open a gap in a crystal that is really a metal.", "r²SCAN+U can choose the wrong magnetic order, or give one to a crystal that really has none."], "caution": "Some of these results are doubtful; see the notes after them.", "structure": {"cell": {"a": 5.167, "c": 14.234}, "sites": [["Cr", "3a", 0, 0, 0], ["V", "3a", 0, 0, 0.4971], ["Mo", "3a", 0, 0, 0.1941], ["Mo", "3a", 0, 0, 0.6923], ["O", "9b", 0.0112, 0.3705, 0.2615], ["O", "9b", 0.0219, 0.7051, 0.0935]], "relaxed_in": "r²SCAN+U (U = 1 eV on Cr, 1 eV on V and 2.7 eV on Mo)", "starting_structure": "a calculated one from the Alexandria database", "slab": {"atoms": 100, "thickness_A": 21.3, "surface_cell": {"a": 5.17, "b": 9.95, "gamma": 90.0}}}, "values": {"mean_surface_energy_J_per_m2": null, "ionisation_energy_eV": null, "electron_affinity_eV": null}, "ground_state": {"method": "r²SCAN+U", "program": "our DFT code", "energy_above_hull_meV_per_atom": 29, "magnetic_order": "antiferromagnetic", "kind_of_order_is_decided_in_this_method": false}, "notes_on_the_results": {"notes": ["As cut, the slab has an electric field inside, from a polar cut or from charge that passes between its sides, and it wasn't relaxed. Another termination of this face needn't have one. Such a field tilts a slab's levels, and makes its energy depend on its thickness. So its figures are unreliable, and none is given as a value.", "The remaining notes are on the crystal's structure and ground state.", "The magnetic order is undecided, since the lowest states are too close to rank with confidence."], "on_the_method": {"known_error": "None applies, since it gives no value."}}, "run_times": {"this_property": ["The learned potential PET-OMat, first guess at the structure, which DFT may not use (20 atoms): 10 s on 4 vCPUs (AMD EPYC).", "The learned potential PET-OMat, screening and relaxations of candidate slabs, 8 runs: from 8 s (at most 96 atoms) to 6.0 min (at most 200 atoms, 7 faces) on 16 vCPUs (AMD EPYC), summing to 17 min.", "Our DFT code, r²SCAN+U single point, 27 runs (spin-polarised): from 20 s (20 atoms, 90 k-points) to 18 min (60 atoms, 121 k-points, cell with vacuum) on 16 vCPUs, summing to 2.8 h.", "Our DFT code, r²SCAN+U single point, 4 runs (20 atoms, spin-polarised): from 23 s (48 k-points) to 37 s (80 k-points) on 4 vCPUs (AMD EPYC), summing to 1.9 min.", "Our DFT code, r²SCAN+U single point, 2 runs (44 k-points, spin-polarised, cell with vacuum): 33 min (120 atoms) and 85 min (160 atoms) on 32 vCPUs (Intel Xeon).", "Our DFT code, r²SCAN+U relaxation in a fixed cell, 10 runs (spin-polarised): from 34 s (20 atoms, 72 k-points, 5 steps) to 13 min (120 atoms, 9 k-points, cell with vacuum, 7 steps) on 16 vCPUs (Intel Xeon), summing to 48 min.", "Our DFT code, r²SCAN+U single point with band energies, 2 runs (120 atoms, 12 k-points, spin-polarised, cell with vacuum): 8.8 min (bands at 22 k-points) and 15 min (bands at 17 k-points) on 16 vCPUs.", "Our DFT code, r²SCAN+U single point with band energies (20 atoms, 32 k-points, bands at 1 k-point, spin-polarised): 11 s on 4 vCPUs (AMD EPYC).", "Our DFT code, HSE06 single point with band energies (20 atoms, 32 k-points, bands at 4 k-points, spin-polarised): 82 s on 16 vCPUs (AMD EPYC).", "Our DFT code, HSE06 single point, unfinished (80 atoms, 8 k-points, spin-polarised, cell with vacuum): 5.0 h on 32 vCPUs (AMD EPYC).", "Our DFT code, HSE06 single point (80 atoms, 4 k-points, spin-polarised, cell with vacuum): 2.4 h on 32 vCPUs (Intel Xeon).", "Together these used 371 vCPU-hours.", "These runs were for 10 cuts of its faces together."]}}